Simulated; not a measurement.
{"formula": "PrGeBO5", "space_group": "P3_1", "property": "electric field gradients and quadrupole couplings", "method": {"name": "r²SCAN", "program": "our DFT code", "known_error": "In our tests on 74 crystals, 83 quadrupole couplings of various elements lay typically 10% from the measured ones, and within 25% four times in five, though small ones can be far off."}, "notes": ["The gradients are for atoms at rest. Vzz is the tensor's principal value of largest size. A coupling is the size of eQVzz/h, for the isotope's tabulated quadrupole moment Q (Stone, IAEA, INDC(NDS)-0833, 2021). A site's number counts its element's sites in the structure's order.", "Any hyperfine field from the 4f moments of Pr is left out.", "The remaining notes are on the crystal's structure and ground state.", "Pr is calculated as trivalent, with its 4f electrons held in the core, so their moment and levels are left out. Its PAW file is pslibrary's, regenerated with an added f projector that was set by agreement with VASP.", "Pr's filled 4f level can really lie above the anions' bands, and narrow the gap greatly.", "The gap in r²SCAN is usually too narrow, unless a real 4f level lies inside it."], "caution": "Some of these results are doubtful; see the notes after them.", "values": {"sites": {"Pr1": {"Vzz_1e21_V_per_m2": null}, "Pr2": {"Vzz_1e21_V_per_m2": null}, "Pr3": {"Vzz_1e21_V_per_m2": null}, "Ge1": {"Vzz_1e21_V_per_m2": -10.9, "asymmetry": 0.86, "isotope": "73Ge", "quadrupole_coupling_size_MHz": 51.6, "highest_NQR_line_MHz": 8.05}, "Ge2": {"Vzz_1e21_V_per_m2": -10.8, "asymmetry": 0.87, "isotope": "73Ge", "quadrupole_coupling_size_MHz": 51.4, "highest_NQR_line_MHz": 8.02}, "Ge3": {"Vzz_1e21_V_per_m2": -10.9, "asymmetry": 0.86, "isotope": "73Ge", "quadrupole_coupling_size_MHz": 51.8, "highest_NQR_line_MHz": 8.09}, "B1": {"Vzz_1e21_V_per_m2": 0.52, "asymmetry": 0.85, "Vzz_axis": "at right angles to c", "isotope": "11B", "quadrupole_coupling_size_MHz": 0.511, "highest_NQR_line_MHz": 0.285}, "B2": {"Vzz_1e21_V_per_m2": 0.5, "asymmetry": 0.88, "Vzz_axis": "at right angles to c", "isotope": "11B", "quadrupole_coupling_size_MHz": 0.495, "highest_NQR_line_MHz": 0.278}, "B3": {"Vzz_1e21_V_per_m2": 0.51, "asymmetry": 0.86, "Vzz_axis": "at 80° to its shortest bond (to O)", "isotope": "11B", "quadrupole_coupling_size_MHz": 0.499, "highest_NQR_line_MHz": 0.279}, "O1": {"Vzz_1e21_V_per_m2": 9.58, "asymmetry": 0.86, "isotope": "17O", "quadrupole_coupling_size_MHz": 5.93, "highest_NQR_line_MHz": 1.61}, "O2": {"Vzz_1e21_V_per_m2": 8.47, "asymmetry": 0.64, "isotope": "17O", "quadrupole_coupling_size_MHz": 5.24, "highest_NQR_line_MHz": 1.47}, "O3": {"Vzz_1e21_V_per_m2": 8.28, "asymmetry": 0.59, "isotope": "17O", "quadrupole_coupling_size_MHz": 5.12, "highest_NQR_line_MHz": 1.45}, "O4": {"Vzz_1e21_V_per_m2": 8.79, "asymmetry": 0.07, "isotope": "17O", "quadrupole_coupling_size_MHz": 5.44, "highest_NQR_line_MHz": 1.63}, "O5": {"Vzz_1e21_V_per_m2": 9.0, "asymmetry": 0.11, "isotope": "17O", "quadrupole_coupling_size_MHz": 5.57, "highest_NQR_line_MHz": 1.67}, "O6": {"Vzz_1e21_V_per_m2": 8.56, "asymmetry": 0.62, "isotope": "17O", "quadrupole_coupling_size_MHz": 5.3, "highest_NQR_line_MHz": 1.49}, "O7": {"Vzz_1e21_V_per_m2": 8.25, "asymmetry": 0.6, "isotope": "17O", "quadrupole_coupling_size_MHz": 5.11, "highest_NQR_line_MHz": 1.44}, "O8": {"Vzz_1e21_V_per_m2": 9.63, "asymmetry": 0.82, "isotope": "17O", "quadrupole_coupling_size_MHz": 5.96, "highest_NQR_line_MHz": 1.62}, "O9": {"Vzz_1e21_V_per_m2": 8.83, "asymmetry": 0.14, "isotope": "17O", "quadrupole_coupling_size_MHz": 5.47, "highest_NQR_line_MHz": 1.63}, "O10": {"Vzz_1e21_V_per_m2": 8.98, "asymmetry": 0.03, "isotope": "17O", "quadrupole_coupling_size_MHz": 5.56, "highest_NQR_line_MHz": 1.67}, "O11": {"Vzz_1e21_V_per_m2": 8.78, "asymmetry": 0.04, "isotope": "17O", "quadrupole_coupling_size_MHz": 5.44, "highest_NQR_line_MHz": 1.63}, "O12": {"Vzz_1e21_V_per_m2": 8.97, "asymmetry": 0.12, "isotope": "17O", "quadrupole_coupling_size_MHz": 5.55, "highest_NQR_line_MHz": 1.66}, "O13": {"Vzz_1e21_V_per_m2": 8.36, "asymmetry": 0.63, "isotope": "17O", "quadrupole_coupling_size_MHz": 5.17, "highest_NQR_line_MHz": 1.46}, "O14": {"Vzz_1e21_V_per_m2": 8.45, "asymmetry": 0.6, "isotope": "17O", "quadrupole_coupling_size_MHz": 5.23, "highest_NQR_line_MHz": 1.48}, "O15": {"Vzz_1e21_V_per_m2": 9.63, "asymmetry": 0.82, "isotope": "17O", "quadrupole_coupling_size_MHz": 5.96, "highest_NQR_line_MHz": 1.62}}}, "structure": {"cell": {"a": 12.109, "c": 6.788}, "sites": [["Pr", "3a", 0.0564, 0.5278, 0], ["Pr", "3a", 0.138, 0.8616, 0.3368], ["Pr", "3a", 0.39, 0.1962, 0.9975], ["Ge", "3a", 0.0545, 0.5256, 0.4991], ["Ge", "3a", 0.1388, 0.2791, 0.1716], ["Ge", "3a", 0.3874, 0.1928, 0.4976], ["B", "3a", 0.0723, 0.044, 0.9727], ["B", "3a", 0.2891, 0.5939, 0.7019], ["B", "3a", 0.622, 0.3613, 0.2953], ["O", "3a", 0.0066, 0.9696, 0.4366], ["O", "3a", 0.0109, 0.8298, 0.6801], ["O", "3a", 0.0172, 0.1702, 0.3331], ["O", "3a", 0.0939, 0.3502, 0.9937], ["O", "3a", 0.1151, 0.7495, 0.0149], ["O", "3a", 0.1521, 0.4959, 0.6614], ["O", "3a", 0.1631, 0.6487, 0.3392], ["O", "3a", 0.2959, 0.6336, 0.9062], ["O", "3a", 0.3073, 0.2266, 0.6743], ["O", "3a", 0.3094, 0.0789, 0.3192], ["O", "3a", 0.4324, 0.4127, 0.0086], ["O", "3a", 0.4436, 0.0298, 0.9877], ["O", "3a", 0.4849, 0.3208, 0.3364], ["O", "3a", 0.4967, 0.1787, 0.6564], ["O", "3a", 0.6295, 0.3277, 0.0918]], "relaxed_in": "r²SCAN", "starting_structure": "a calculated one from the Materials Project"}, "ground_state": {"method": "r²SCAN", "program": "our DFT code", "energy_above_hull_meV_per_atom": 0, "magnetic_order_without_4f_moments": "none"}, "notes_on_the_results": {"notes": ["In 10²¹ V/m², Vzz comes out as −15.9 (asymmetry 0.46) at Pr1, −16.8 (asymmetry 0.59) at Pr2 and −17.2 (asymmetry 0.10) at Pr3. That isn't given as a value, since the 4f electrons are frozen as a round shell, which leaves out their own gradient.", "By Löwdin's projections, B1's p orbital along the axis of Vzz holds 0.57 electrons, and the two across it 0.60 each on average; B2's p orbital along the axis of Vzz holds 0.57 electrons, and the two across it 0.60 each on average; B3's p orbital along the axis of Vzz holds 0.57 electrons, and the two across it 0.60 each on average. These counts move charge from anions to cations, so they compare only between sites with like neighbours, and to about 0.03 electron. In our tests an imbalance of under 0.2 electron followed the gradient poorly.", "Where the asymmetry is near 1, Vzz's sign and axis say little."]}, "run_times": {"this_property": ["Our DFT code, r²SCAN single point with electric field gradients (72 atoms, 45 k-points): 67 s on 16 vCPUs (Intel Xeon).", "Our DFT code, r²SCAN single point (72 atoms, 45 k-points): 2.0 min on 16 vCPUs (Intel Xeon).", "Together these used 50 vCPU-minutes."]}}